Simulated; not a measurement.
{"formula": "LaRuIrGe2", "space_group": "I-4m2", "property": "relaxed structure and formation energy", "method": {"name": "r²SCAN", "program": "dft", "known_error": "On alloys and other crystals with few anions or none in our tests, it missed measured formation enthalpies by 0.05 eV per atom and volumes by 1.5% on average. Its competing phases and elements may have used one too. Put on one zero, their energies agreed within 0.13 meV per atom in nine of ten, but about one magnetic run in fifty ended in another state."}, "notes": ["A learned potential took the relaxation's first steps, and DFT finished it. No distortion of lower symmetry was looked for, except any that an order of spins or orbitals brings, so the crystal may be unstable against one.", "The values with spin–orbit coupling rest on a further run, with no atom moved. All the others leave it out.", "The hull is built from a list of measured and predicted phases of these elements, in the same method. Most of those were relaxed by a learned potential and then loosely by DFT, which in a few left the potential's cell as it was.", "In our tests the cohesive energies of 22 transition metals missed by 0.4 eV per atom on average, and a compound carries its elements' errors in proportion.", "The states at the Fermi level are averaged over about 0.1 eV.", "The formation energy is relative to double hcp La, hcp Ru, fcc Ir and diamond Ge.", "Our list of phases has no other structure of this formula, so none was compared.", "The relaxed crystal is itself among the listed phases, one from the Materials Project."], "values": {"formation_energy_eV_per_atom": -0.828, "energy_above_hull_meV_per_atom": 0, "cohesive_energy_eV_per_atom": 5.85, "band_gap_eV": 0.0, "states_at_fermi_level_per_eV_per_atom": 0.46, "unenhanced_sommerfeld_coefficient_mJ_per_K2_per_mol_of_atoms": 1.09, "density_g_per_cm3": 10.23, "volume_Å3_per_atom": 18.75, "magnetic_order": "none", "formation_energy_with_spin_orbit_eV_per_atom": -0.821, "band_gap_with_spin_orbit_eV": 0.0, "states_at_fermi_level_with_spin_orbit_per_eV_per_atom": 0.46, "dimensions_of_bonding": 3, "is_polar": false, "nearest_neighbours_Å": {"Ir–Ge": 2.45, "Ru–Ge": 2.45, "La–Ge": 3.3}, "neighbours": {"La": "8 Ge at 3.30 Å, 4 Ru at 3.35 Å and 4 Ir at 3.35 Å [2 more Ge at 3.81 Å]", "Ru": "4 Ge at 2.45 Å, 4 Ir at 3.01 Å and 4 La at 3.35 Å", "Ir": "4 Ge at 2.45 Å, 4 Ru at 3.01 Å and 4 La at 3.35 Å", "Ge": "2 Ru at 2.45 Å, 2 Ir at 2.45 Å, 1 Ge at 2.73 Å and 4 La at 3.30 Å [1 more La at 3.81 Å]"}, "lowest_mixture_of_other_formulas": [{"formula": "La2Ru3IrGe4", "space_group": "P-4m2", "share_of_atoms": 0.667, "formation_energy_eV_per_atom": -0.783, "structure_is_by_analogy": true}, {"formula": "LaIr2Ge2", "space_group": "P4/nmm", "share_of_atoms": 0.333, "formation_energy_eV_per_atom": -0.869, "structure_is_from": "the Materials Project"}], "energy_above_that_mixture_meV_per_atom": -16}, "structure": {"cell": {"a": 4.257, "c": 10.348}, "sites": [["La", "2a", 0, 0, 0], ["Ru", "2c", 0, 0.5, 0.25], ["Ir", "2d", 0, 0.5, 0.75], ["Ge", "4e", 0, 0, 0.3682]], "relaxed_in": "r²SCAN", "before_relaxation": {"source": "a calculated one from the Materials Project", "space_group": "I-4m2", "cell": {"a": 4.284, "c": 10.382}, "sites": [["La", "2a", 0, 0, 0], ["Ru", "2c", 0, 0.5, 0.25], ["Ir", "2d", 0, 0.5, 0.75], ["Ge", "4e", 0, 0, 0.3697]]}}, "notes_on_the_results": {"notes": ["No lower state came from starting with parallel or opposed spins."]}, "run_times": {"relaxation_and_ground_state": ["r²SCAN single point, 11 runs: from 5 s (5 atoms, 392 k-points, light settings) to 29 s (10 atoms, 216 k-points, spin-polarised, light settings) on 4 vCPUs, summing to 2.7 min.", "r²SCAN single point (10 atoms, 256 k-points, spin-polarised, light settings): 32 s on 16 vCPUs (Intel Xeon).", "r²SCAN relaxation (5 atoms, 400 k-points, 6 steps): 13 s on 4 vCPUs (Intel Xeon 6975P-C).", "r²SCAN single point with band energies (5 atoms, 512 k-points, bands at 210 k-points): 34 s on 4 vCPUs (AMD EPYC 7R43).", "r²SCAN single point with density of states (5 atoms, 243 k-points, 1,944-point k-mesh for the density of states): 9 s on 4 vCPUs (AMD EPYC 9R45).", "r²SCAN+SOC single point with density of states (5 atoms, 243 k-points, 1,944-point k-mesh for the density of states): 35 s on 4 vCPUs (Intel Xeon 6975P-C).", "Together these used 25 vCPU-minutes."]}}